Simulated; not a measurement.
{"formula": "Na3AlH6", "space_group": "Fm-3m", "property": "elastic stiffness", "method": {"name": "r²SCAN, from the stresses under strains of about 1% with the atoms relaxed, at 0 K", "program": "dft", "known_error": "In our tests of r²SCAN on semiconductors and insulators without moments, the bulk modulus was typically 6% from the measured one (167 crystals), and the shear modulus 4%, mostly too high (57)."}, "notes": ["The constants are the independent ones, in Voigt's notation.", "The first three moduli are a polycrystal's, as Hill's means of Reuss's and Voigt's bounds, and they give the sound speeds and the Debye temperature. The hydrostatic bulk modulus is a single crystal's, in the limit of zero pressure. The minimum conductivity is Cahill's estimate of what vibrations alone would carry in the same solid fully disordered, at high temperature, and isn't the crystal's.", "An elastically stable crystal can still have unstable vibrations.", "The remaining notes are on the crystal's structure and ground state.", "The gap in r²SCAN is typically 20 to 30% too narrow, by our tests."], "structure": {"cell": {"a": 7.686}, "sites": [["Na", "4a", 0, 0, 0], ["Na", "8c", 0.25, 0.25, 0.25], ["Al", "4b", 0.5, 0.5, 0.5], ["H", "24e", 0.2742, 0, 0]], "relaxed_in": "r²SCAN", "starting_structure": "a calculated one from the Materials Cloud three-dimensional crystals database, as copied in the data set Massive Atomic Diversity"}, "values": {"bulk_modulus_GPa": 32.4, "shear_modulus_GPa": 16.2, "young_modulus_GPa": 41.6, "poisson_ratio": 0.29, "elastically_stable": true, "elastic_constants_GPa": {"C11": 65.7, "C12": 15.8, "C44": 12.0}, "density_g_per_cm3": 1.49, "hydrostatic_bulk_modulus_GPa": 32.4, "bulk_modulus_bounds_GPa": [32.4, 32.4], "shear_modulus_bounds_GPa": [15.2, 17.2], "universal_anisotropy_index": 0.67, "bulk_over_shear_modulus": 2.0, "young_moduli_along_x_y_z_GPa": [59.6, 59.6, 59.6], "linear_compressibilities_along_x_y_z_per_TPa": [10.3, 10.3, 10.3], "longitudinal_sound_speed_km_per_s": 6.01, "transverse_sound_speed_km_per_s": 3.29, "mean_sound_speed_km_per_s": 3.67, "debye_temperature_K": 486, "minimum_lattice_thermal_conductivity_W_per_m_K": 1.4}, "measured": ["Measured on Na3AlH6 (P21/c): density 1.45 g/cm³.", "Measured on Na3AlH6 (P21/c): density 1.455 g/cm³."], "ground_state": {"method": "r²SCAN", "program": "dft", "energy_above_hull_meV_per_atom": 34, "magnetic_order": "none"}, "notes_on_the_results": {"notes": ["The remaining notes are on the crystal's structure and ground state.", "The crystal lies 34 meV per atom above another structure of this formula, a measured one (COD 1521855) in space group P2_1/c."]}, "run_times": {"this_property": ["r²SCAN relaxation in a fixed cell for the elastic constants, 3 runs (10 atoms, 6×6×6 k-mesh): from 6 s (1 step) to 17 s (5 steps) on 4 vCPUs (AMD EPYC), summing to 37 s."]}}